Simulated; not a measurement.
{"formula": "NiRh2S4", "space_group": "Fd-3m", "property": "phonon spectrum", "method": {"name": "harmonic phonons by finite displacements in r²SCAN", "program": "The DFT code for the forces and phonopy 4.13 for the interpolation, with our own scripts for the force constants and sums", "known_error": "In our tests on crystals that r²SCAN makes magnetic metals, the highest optical frequency at Γ, without any longitudinal shift, was typically 4% from the measured one and at worst 19% (12 crystals), but it gave a stable ferromagnet (hcp Co) a large imaginary mode in two programs."}, "notes": ["The force constants are from frozen waves at 4 distinct wavevectors, on a superlattice that is at least 13 Å across.", "Its magnetic state has less symmetry than its space group, as has any distortion that comes with it, which can split modes, and where it makes two kinds of one named point, the softer is listed.", "The electrons are smeared by 0.15 eV, which weakens any anomaly that comes from the Fermi surface.", "The sums over the modes are given whether or not the crystal survives to each temperature, and leave out anharmonicity, thermal expansion, the electrons' part and the spins' part.", "The k-points can move a metal's low modes far: in our tests a denser mesh raised one by half in one metal, and made a large imaginary one real in another.", "The spectrum is that of this magnetic state, and weak moments that the real metal lacks could hide an instability.", "An instability that the Fermi surface causes between the calculated wavevectors could be missed, as could a weak one to a uniform strain.", "The Debye temperature is that of a Debye spectrum with the same mean frequency, and can lie far from the usual one, which rests on the sound waves.", "The dispersion's lines are in the reciprocal axes of the conventional cell, and run from Γ up to the wave that doubles the primitive cell. A point with * is interpolated, which is least sure for the lowest branches, and can make a real mode imaginary. The moments make some equivalent directions unlike. Each line is only one of those, and its indices don't say which.", "The remaining notes are on the crystal's structure and ground state.", "Without a U, r²SCAN can turn an insulating sulfide or selenide with moments into a metal, as r²SCAN did GaV₄S₈ in our tests, though most such metals had no gap in HSE06 either."], "caution": "The crystal's structure or ground state is in some doubt; see the notes after the results.", "values": {"has_imaginary_modes": false, "highest_frequency_cm-1": 372, "optical_frequencies_at_gamma_cm-1": [117, 119, 119, 135, 135, 135, 159, 159, 159, 176, 176, 178, 195, 195, 196, 265, 265, 274, 274, 274, 274, 274, 289, 289, 289, 296, 296, 296, 324, 324, 324, 334, 334, 336, 357, 364, 364, 368, 370], "frequencies_at_zone_boundary_cm-1": {"L": [67, 67, 104, 104, 114, 114, 118, 126, 146, 148, 150, 150, 174, 187, 187, 190, 190, 195, 264, 264, 265, 265, 270, 279, 279, 289, 304, 304, 311, 312, 312, 317, 318, 318, 339, 339, 346, 348, 351, 351, 364, 369], "X": [85, 86, 93, 94, 128, 128, 131, 132, 155, 155, 157, 158, 167, 168, 182, 183, 189, 190, 265, 265, 280, 280, 285, 285, 286, 288, 288, 289, 313, 314, 315, 316, 332, 333, 334, 334, 343, 343, 346, 351, 361, 364]}, "dispersion_cm-1": {"(ζ, 0, 0)": {"ζ = 0": [0, 0, 0, 117, 119, 119, 135, 135, 135, 159, 159, 159, 176, 176, 178, 195, 195, 196, 265, 265, 274, 274, 274, 274, 274, 289, 289, 289, 296, 296, 296, 324, 324, 324, 335, 335, 336, 357, 364, 364, 368, 370], "ζ = 1/2*": [48, 48, 85, 113, 114, 128, 128, 133, 137, 142, 164, 167, 168, 173, 188, 192, 192, 193, 262, 265, 267, 272, 275, 285, 287, 288, 288, 292, 306, 306, 308, 316, 325, 325, 334, 335, 337, 355, 357, 357, 366, 368], "ζ = 1": [85, 86, 93, 94, 128, 128, 131, 132, 155, 155, 157, 158, 167, 168, 182, 183, 189, 190, 265, 265, 280, 280, 285, 285, 286, 288, 288, 289, 313, 314, 315, 316, 332, 333, 334, 334, 343, 343, 346, 351, 361, 364]}, "(ζ, ζ, 0)": {"ζ = 0": [0, 0, 0, 117, 119, 119, 135, 135, 135, 159, 159, 159, 176, 176, 178, 195, 195, 196, 265, 265, 274, 274, 274, 274, 274, 289, 289, 289, 296, 296, 296, 324, 324, 324, 335, 335, 336, 357, 364, 364, 368, 370], "ζ = 1/2*": [68, 70, 100, 105, 115, 117, 127, 131, 140, 143, 144, 165, 176, 183, 186, 189, 189, 193, 264, 265, 268, 271, 272, 283, 286, 289, 291, 307, 307, 310, 312, 314, 322, 327, 331, 332, 342, 349, 353, 356, 365, 369], "ζ = 1": [85, 86, 93, 94, 128, 128, 131, 132, 155, 155, 157, 158, 167, 168, 182, 183, 189, 190, 265, 265, 280, 280, 285, 285, 286, 288, 288, 289, 313, 314, 315, 316, 332, 333, 334, 334, 343, 343, 346, 351, 361, 364]}, "(ζ, ζ, ζ)": {"ζ = 0": [0, 0, 0, 117, 119, 119, 135, 135, 135, 159, 159, 159, 176, 176, 178, 195, 195, 196, 265, 265, 274, 274, 274, 274, 274, 289, 289, 289, 296, 296, 296, 324, 324, 324, 335, 335, 336, 357, 364, 364, 368, 370], "ζ = 1/4*": [40, 40, 74, 114, 115, 128, 129, 130, 130, 150, 151, 158, 182, 183, 185, 190, 193, 194, 263, 264, 266, 267, 272, 283, 283, 289, 295, 295, 302, 303, 304, 320, 323, 323, 332, 335, 337, 355, 359, 360, 366, 370], "ζ = 1/2": [68, 69, 104, 104, 112, 113, 115, 126, 147, 148, 150, 150, 175, 186, 187, 191, 191, 196, 260, 262, 268, 271, 272, 278, 278, 290, 304, 305, 310, 311, 311, 313, 318, 319, 338, 341, 344, 345, 351, 351, 366, 372]}}, "density_of_states": {"bin_width_cm-1": 20, "percent_of_modes": [0, 0, 1, 2, 3, 7, 7, 7, 4, 11, 0, 0, 0, 12, 11, 10, 11, 8, 5]}, "mean_frequency_cm-1": 239, "mean_frequency_by_element_cm-1": {"Ni": 189, "Rh": 163, "S": 289}, "debye_temperature_of_the_mean_frequency_K": 458, "widest_gap_cm-1": 64, "branch_groups": [{"branches": 18, "range_cm-1": [0, 196], "kinetic_energy_percent": {"Rh": 56, "Ni": 28, "S": 16}}, {"branches": 24, "range_cm-1": [260, 372], "kinetic_energy_percent": {"S": 88}}], "zero_point_energy_meV_per_atom": 44.4, "vibrational_free_energy_meV_per_atom": {"50 K": 44, "100 K": 42, "200 K": 30, "298 K": 8, "600 K": -99, "1000 K": -300}, "vibrational_entropy_J_per_K_mol_atoms": {"50 K": 1.5, "100 K": 6.4, "200 K": 17.0, "298 K": 25.3, "600 K": 41.7, "1000 K": 54.2}, "isochoric_heat_capacity_J_per_K_mol_atoms": {"50 K": 3.7, "100 K": 11.0, "200 K": 19.3, "298 K": 22.1, "600 K": 24.2, "1000 K": 24.7}, "isochoric_specific_heat_at_298_K_J_per_g_K": 0.394, "mean_on_site_force_constant_N_per_m": {"Ni": 139, "Rh": 191, "S": 168}, "rms_displacement_along_one_axis_at_298_K_Å": {"Ni": 0.077, "Rh": 0.072, "S": 0.076}, "rms_displacement_along_one_axis_at_0_K_Å": {"Ni": 0.042, "Rh": 0.035, "S": 0.046}}, "structure": {"origin_choice": 2, "cell": {"a": 9.682}, "sites": [["Ni", "8a", 0.125, 0.125, 0.125], ["Rh", "16d", 0.5, 0.5, 0.5], ["S", "32e", 0.2554, 0.2554, 0.2554]], "relaxed_in": "r²SCAN", "starting_structure": "a calculated one from the Materials Project"}, "ground_state": {"method": "r²SCAN", "program": "dft", "energy_above_hull_meV_per_atom": 0, "magnetic_order": "antiferromagnetic"}, "notes_on_the_results": {"notes": ["The zone's boundary is listed only where a wave doubles the cell. The softest mode there has 59% of its kinetic energy on Rh and 35% on S, and moves the atoms mostly across the wavevector.", "The forces are those of its calculated antiferromagnetic order at 0 K.", "The remaining notes are on the crystal's structure and ground state.", "Only some starts reach its moments, and DFT often gives such a metal moments that the real one lacks, so this one's may not be real."]}, "run_times": {"this_property": ["r²SCAN single point, 21 runs (28 atoms, 256 k-points, spin-polarised): 49 s to 4.7 min each on 16 vCPUs (AMD EPYC), summing to 75 min.", "r²SCAN single point, 27 runs (56 atoms, 128 k-points, spin-polarised): 2.9 to 6.2 min each on 32 vCPUs (AMD EPYC), summing to 2.1 h.", "phonopy, phonon spectrum and thermal properties from given force constants (14 atoms): 3 s on 4 vCPUs (AMD EPYC).", "phonopy, phonon density of states from given force constants (14 atoms): 2 s on 4 vCPUs (AMD EPYC).", "phonopy, phonon dispersion from given force constants (14 atoms): 3 s on 4 vCPUs (AMD EPYC).", "Together these used 86 vCPU-hours."]}}